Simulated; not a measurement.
{"formula": "Li3Mg2SbO6", "space_group": "C2/m", "property": "electric field gradients and quadrupole couplings", "method": {"name": "r²SCAN", "program": "dft", "known_error": "In our tests on 74 crystals, 83 quadrupole couplings of various elements lay typically 10% from the measured ones, and within 25% four times in five, though small ones can be far off."}, "notes": ["The gradients are for atoms at rest. Vzz is the tensor's principal value of largest size. A coupling is the size of eQVzz/h, for the isotope's tabulated quadrupole moment Q (Stone, IAEA, INDC(NDS)-0833, 2021). A site's number counts its element's sites in the structure's order.", "Spin–orbit coupling is left out, which can move the gradients at and beside Sb. In our tests it moved some heavy elements' by next to nothing, and Bi's in Bi₂Se₃ by over half.", "The remaining notes are on the crystal's structure and ground state.", "The gap in r²SCAN is typically 20 to 30% too narrow, by our tests."], "caution": "Some of these results are doubtful; see the notes after them.", "values": {"sites": {"Li1": {"Vzz_1e21_V_per_m2": 0.111, "asymmetry": 0.37, "isotope": "7Li", "quadrupole_coupling_size_MHz": 0.107, "highest_NQR_line_MHz": 0.055}, "Li2": {"Vzz_1e21_V_per_m2": 0.058, "asymmetry": 0.93, "isotope": "7Li", "quadrupole_coupling_size_MHz": 0.056, "highest_NQR_line_MHz": 0.032}, "Mg": {"Vzz_1e21_V_per_m2": 0.54, "asymmetry": 0.26, "isotope": "25Mg", "quadrupole_coupling_size_MHz": 2.61, "highest_NQR_line_MHz": 0.772}, "Sb": {"Vzz_1e21_V_per_m2": 2.64, "asymmetry": 0.56, "Vzz_axis": "at 66° to its shortest bond (to O)", "isotope": "121Sb", "quadrupole_coupling_size_MHz": 34.6, "highest_NQR_line_MHz": 9.85}, "O1": {"Vzz_1e21_V_per_m2": 7.41, "asymmetry": 0.14, "isotope": "17O", "quadrupole_coupling_size_MHz": 4.59, "highest_NQR_line_MHz": 1.37}, "O2": {"Vzz_1e21_V_per_m2": 7.18, "asymmetry": 0.09, "isotope": "17O", "quadrupole_coupling_size_MHz": 4.44, "highest_NQR_line_MHz": 1.33}}}, "structure": {"cell": {"a": 5.198, "b": 8.989, "c": 5.164, "beta": 109.77}, "sites": [["Li", "2a", 0, 0, 0], ["Li", "4g", 0, 0.3321, 0], ["Mg", "4h", 0, 0.1666, 0.5], ["Sb", "2d", 0, 0.5, 0.5], ["O", "4i", 0.2575, 0, 0.7265], ["O", "8j", 0.236, 0.3405, 0.7302]], "relaxed_in": "r²SCAN", "starting_structure": "a calculated one, made by putting other elements into a structure from the Materials Project or the Crystallography Open Database and relaxing it with the learned potential PET-OMat"}, "ground_state": {"method": "r²SCAN", "program": "dft", "energy_above_hull_meV_per_atom": 9, "magnetic_order": "none"}, "notes_on_the_results": {"notes": ["By Löwdin's projections, Sb's p orbital along the axis of Vzz holds 0.62 electrons, and the two across it 0.64 each on average. These counts move charge from anions to cations, so they compare only between sites with like neighbours, and to about 0.03 electron. In our tests an imbalance of under 0.2 electron followed the gradient poorly.", "Where the asymmetry is near 1, Vzz's sign and axis say little.", "The remaining notes are on the crystal's structure and ground state.", "The crystal lies 9 meV per atom above another structure of this formula, one from our own calculations in space group C2."]}, "run_times": {"this_property": ["r²SCAN single point with electric field gradients (12 atoms, 7×7×7 k-mesh): 20 s on 4 vCPUs (Intel Xeon).", "r²SCAN single point (12 atoms, 7×7×7 k-mesh): 22 s on 4 vCPUs (Intel Xeon).", "Together these used 2.8 vCPU-minutes."]}}